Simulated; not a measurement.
{"material": "amorphous Al₀.₈B₀.₂O₁.₅ on GaN", "family": "amorphous insulators on GaN and silicon carbide", "design": {"channel": "GaN", "host": "Al", "guest": "B", "share": 0.2, "nitrogen": 0}, "what": "one periodic stack of amorphous Al₀.₈B₀.₂O₁.₅ and GaN(0001), with two interfaces", "formula": "Al40Ga120B10H18N120O84", "method": "Quenched from the melt with the learned potential PET-MAD, and partly relaxed in r²SCAN with the channel's inner planes held. The barriers use this stack's line-up, HSE06 edges for the channel, and dielectric-dependent PBE0 edges for the vibrating glass. The channel is two mirrored halves, whose backs are capped with hydrogen and face each other across a gap.", "check_against_measurements": {"summary": "Barriers for holes were compared with 18 photoemission values from three groups, mostly of simple oxides on GaN. A change of insulator within one group's values was 0.63 eV off, against 1.03 eV for predicting no change, but among the metal oxides alone it was hardly better than predicting no change. Barriers for electrons failed the same check (1.6 eV off, no better than no change), and oxynitrides, the interface's own dipole and the other properties are unchecked.", "properties": {"barrier for holes": {"bar": "missed, with an error in a change of 0.63 eV, where 0.5 was allowed and predicting no change gives 1.03", "least_change_taken_as_resolved": "0.65 eV"}}, "failed": {"barrier for electrons": "an error in a change of 1.63 eV, against a bar of 0.50 and 1.60 for predicting no change"}}, "known_limit": "Against 12 measured cases on GaN and SiC, ten of this method's conduction edges were within about 0.8 eV, as often high as low. MgO's was about 3 eV too low, and that of an oxide of Al and Ti 1.5 eV too high. So a change in the barrier for electrons between insulators was no better than predicting none.", "caveats": ["By our own rule, a cell is partly crystallised if its cations' strongest Bragg peak is over half a perfect crystal's. Glassy ones have 0.15 to 0.4 of it, and some lie between.", "The hybrid's gaps of these glasses can miss those of real films by about 2 eV either way. Silica's is 9.9 eV against a measured 8.9 (Afanas'ev and Stesmans, 2000), and MgO's barriers on GaN are 2.3 eV for holes and 0.1 for electrons, against a measured 1.2 and 2.8 (Supardan and colleagues, 2019)."], "against_photoemission": "This very pair wasn't compared. In the check's Al₂O₃ on GaN, the insulator's conduction edge over the channel's valence edge is 0.13 eV above the median of 3 series of measurements (whose values span 0.8 eV), and the barrier for holes is within 0.1 eV of the median of 2 series of measurements (whose values span 0.8 eV). This design may miss by another amount.", "quench_ps": 13.8, "partly_crystallised": false, "strongest_bragg_peak_of_the_cations": 0.168, "barriers_ev": {"electrons": 2.993, "holes": 1.535}, "r2scan_gap_at_one_k_point_ev": 1.799, "largest_force_left_ev_angstrom": 0.122, "structure_from_learned_potential": {"lattice_angstrom": [[9.567, 5.524, 0.0], [-9.567, 5.524, 0.0], [0.0, 0.0, 45.281]], "sites_fractional": [["Ga", 0.9961, 0.4961, 0.618], ["Ga", 0.162, 0.8351, 0.618], ["Ga", 0.9942, 0.9979, 0.6204], ["Ga", 0.1695, 0.3359, 0.6196], ["Ga", 0.3298, 0.6718, 0.6207], ["Ga", 0.3443, 0.1668, 0.6195], ["Ga", 0.496, 0.4959, 0.6164], ["Ga", 0.6615, 0.8246, 0.6194], ["Ga", 0.493, 0.9961, 0.6204], ["Ga", 0.6604, 0.3313, 0.6199], ["Ga", 0.8352, 0.6694, 0.619], ["Ga", 0.8227, 0.1498, 0.6229], ["N", 0.1617, 0.6655, 0.6052], ["N", 0.3308, 0.9956, 0.6041], ["N", 0.1699, 0.1668, 0.6086], ["N", 0.3312, 0.5049, 0.6055], ["N", 0.4972, 0.8304, 0.6053], ["N", 0.5018, 0.336, 0.6027], ["N", 0.6655, 0.6594, 0.6046], ["N", 0.8297, 0.9948, 0.6049], ["N", 0.6646, 0.1644, 0.6078], ["N", 0.832, 0.4985, 0.6051], ["N", 0.9981, 0.8364, 0.6044], ["N", 0.9946, 0.3237, 0.608], ["Ga", 0.1665, 0.6669, 0.5622], ["Ga", 0.3337, 0.9996, 0.5619], ["Ga", 0.1674, 0.1661, 0.5633], ["Ga", 0.3332, 0.5015, 0.5621], ["Ga", 0.4996, 0.8328, 0.5625], ["Ga", 0.5008, 0.3336, 0.561], ["Ga", 0.667, 0.666, 0.5619], ["Ga", 0.8329, 0.9996, 0.5624], ["Ga", 0.6666, 0.1663, 0.5634], ["Ga", 0.8327, 0.4999, 0.5623], ["Ga", 0.9998, 0.8339, 0.5618], ["Ga", 0.9984, 0.3309, 0.5631], ["N", 0.0, 0.5, 0.5481], ["N", 0.1667, 0.8333, 0.5481], ["N", 0.0, 0.0, 0.5481], ["N", 0.1667, 0.3333, 0.5481], ["N", 0.3333, 0.6667, 0.5481], ["N", 0.3333, 0.1667, 0.5481], ["N", 0.5, 0.5, 0.5481], ["N", 0.6667, 0.8333, 0.5481], ["N", 0.5, 0.0, 0.5481], ["N", 0.6667, 0.3333, 0.5481], ["N", 0.8333, 0.6667, 0.5481], ["N", 0.8333, 0.1667, 0.5481], ["Ga", 0.0, 0.5, 0.5049], ["Ga", 0.1667, 0.8333, 0.5049], ["Ga", 0.0, 0.0, 0.5049], ["Ga", 0.1667, 0.3333, 0.5049], ["Ga", 0.3333, 0.6667, 0.5049], ["Ga", 0.3333, 0.1667, 0.5049], ["Ga", 0.5, 0.5, 0.5049], ["Ga", 0.6667, 0.8333, 0.5049], ["Ga", 0.5, 0.0, 0.5049], ["Ga", 0.6667, 0.3333, 0.5049], ["Ga", 0.8333, 0.6667, 0.5049], ["Ga", 0.8333, 0.1667, 0.5049], ["N", 0.1667, 0.6667, 0.4908], ["N", 0.3333, 1.0, 0.4908], ["N", 0.1667, 0.1667, 0.4908], ["N", 0.3333, 0.5, 0.4908], ["N", 0.5, 0.8333, 0.4908], ["N", 0.5, 0.3333, 0.4908], ["N", 0.6667, 0.6667, 0.4908], ["N", 0.8333, 1.0, 0.4908], ["N", 0.6667, 0.1667, 0.4908], ["N", 0.8333, 0.5, 0.4908], ["N", 0.0, 0.8333, 0.4908], ["N", 1.0, 0.3333, 0.4908], ["Ga", 0.1667, 0.6667, 0.4476], ["Ga", 0.3333, 1.0, 0.4476], ["Ga", 0.1667, 0.1667, 0.4476], ["Ga", 0.3333, 0.5, 0.4476], ["Ga", 0.5, 0.8333, 0.4476], ["Ga", 0.5, 0.3333, 0.4476], ["Ga", 0.6667, 0.6667, 0.4476], ["Ga", 0.8333, 1.0, 0.4476], ["Ga", 0.6667, 0.1667, 0.4476], ["Ga", 0.8333, 0.5, 0.4476], ["Ga", 0.0, 0.8333, 0.4476], ["Ga", 1.0, 0.3333, 0.4476], ["N", 0.0, 0.5, 0.4334], ["N", 0.1667, 0.8333, 0.4334], ["N", 0.0, 0.0, 0.4334], ["N", 0.1667, 0.3333, 0.4334], ["N", 0.3333, 0.6667, 0.4334], ["N", 0.3333, 0.1667, 0.4334], ["N", 0.5, 0.5, 0.4334], ["N", 0.6667, 0.8333, 0.4334], ["N", 0.5, 0.0, 0.4334], ["N", 0.6667, 0.3333, 0.4334], ["N", 0.8333, 0.6667, 0.4334], ["N", 0.8333, 0.1667, 0.4334], ["Ga", 0.0, 0.5, 0.3902], ["Ga", 0.1667, 0.8333, 0.3902], ["Ga", 0.0, 0.0, 0.3902], ["Ga", 0.1667, 0.3333, 0.3902], ["Ga", 0.3333, 0.6667, 0.3902], ["Ga", 0.3333, 0.1667, 0.3902], ["Ga", 0.5, 0.5, 0.3902], ["Ga", 0.6667, 0.8333, 0.3902], ["Ga", 0.5, 0.0, 0.3902], ["Ga", 0.6667, 0.3333, 0.3902], ["Ga", 0.8333, 0.6667, 0.3902], ["Ga", 0.8333, 0.1667, 0.3902], ["N", 0.1667, 0.6667, 0.3761], ["N", 0.3333, 1.0, 0.3761], ["N", 0.1667, 0.1667, 0.3761], ["N", 0.3333, 0.5, 0.3761], ["N", 0.5, 0.8333, 0.3761], ["N", 0.5, 0.3333, 0.3761], ["N", 0.6667, 0.6667, 0.3761], ["N", 0.8333, 1.0, 0.3761], ["N", 0.6667, 0.1667, 0.3761], ["N", 0.8333, 0.5, 0.3761], ["N", 0.0, 0.8333, 0.3761], ["N", 1.0, 0.3333, 0.3761], ["H", 0.3333, 1.0, 0.3535], ["H", 0.1667, 0.1667, 0.3535], ["H", 0.3333, 0.5, 0.3535], ["H", 0.5, 0.8333, 0.3535], ["H", 0.6667, 0.6667, 0.3535], ["H", 0.6667, 0.1667, 0.3535], ["H", 0.8333, 0.5, 0.3535], ["H", 0.0, 0.8333, 0.3535], ["H", 1.0, 0.3333, 0.3535], ["Ga", 0.0034, 0.5016, 0.9994], ["Ga", 0.1697, 0.8408, 0.0029], ["Ga", 0.0012, 0.0022, 0.0007], ["Ga", 0.1642, 0.3329, 0.9999], ["Ga", 0.3309, 0.6627, 0.0013], ["Ga", 0.3378, 0.1709, 0.0022], ["Ga", 0.4969, 0.4962, 0.0011], ["Ga", 0.6653, 0.8251, 0.9985], ["Ga", 0.5012, 0.9955, 0.9995], ["Ga", 0.6604, 0.3316, 0.0001], ["Ga", 0.836, 0.6641, 0.9995], ["Ga", 0.8281, 0.1626, 0.9996], ["N", 0.1674, 0.6703, 0.0148], ["N", 0.3396, 0.0037, 0.0145], ["N", 0.1681, 0.169, 0.0145], ["N", 0.33, 0.4963, 0.0147], ["N", 0.5005, 0.8288, 0.0142], ["N", 0.4991, 0.3343, 0.0166], ["N", 0.6675, 0.6615, 0.0136], ["N", 0.8302, 0.9954, 0.0132], ["N", 0.6645, 0.165, 0.0134], ["N", 0.833, 0.4943, 0.0136], ["N", 0.9995, 0.8363, 0.0151], ["N", 0.9959, 0.3311, 0.0137], ["Ga", 0.1667, 0.6667, 0.0577], ["Ga", 0.335, 0.0008, 0.0578], ["Ga", 0.167, 0.1674, 0.0576], ["Ga", 0.333, 0.4991, 0.0576], ["Ga", 0.5005, 0.8328, 0.0572], ["Ga", 0.5003, 0.3338, 0.0584], ["Ga", 0.6671, 0.6661, 0.057], ["Ga", 0.8325, 0.9989, 0.0569], ["Ga", 0.6665, 0.1667, 0.0569], ["Ga", 0.8333, 0.499, 0.0569], ["Ga", 0.9993, 0.8336, 0.0578], ["Ga", 0.9993, 0.3332, 0.057], ["N", 0.0, 0.5, 0.0715], ["N", 0.1667, 0.8333, 0.0715], ["N", 0.0, 0.0, 0.0715], ["N", 0.1667, 0.3333, 0.0715], ["N", 0.3333, 0.6667, 0.0715], ["N", 0.3333, 0.1667, 0.0715], ["N", 0.5, 0.5, 0.0715], ["N", 0.6667, 0.8333, 0.0715], ["N", 0.5, 0.0, 0.0715], ["N", 0.6667, 0.3333, 0.0715], ["N", 0.8333, 0.6667, 0.0715], ["N", 0.8333, 0.1667, 0.0715], ["Ga", 0.0, 0.5, 0.1147], ["Ga", 0.1667, 0.8333, 0.1147], ["Ga", 0.0, 0.0, 0.1147], ["Ga", 0.1667, 0.3333, 0.1147], ["Ga", 0.3333, 0.6667, 0.1147], ["Ga", 0.3333, 0.1667, 0.1147], ["Ga", 0.5, 0.5, 0.1147], ["Ga", 0.6667, 0.8333, 0.1147], ["Ga", 0.5, 0.0, 0.1147], ["Ga", 0.6667, 0.3333, 0.1147], ["Ga", 0.8333, 0.6667, 0.1147], ["Ga", 0.8333, 0.1667, 0.1147], ["N", 0.1667, 0.6667, 0.1289], ["N", 0.3333, 1.0, 0.1289], ["N", 0.1667, 0.1667, 0.1289], ["N", 0.3333, 0.5, 0.1289], ["N", 0.5, 0.8333, 0.1289], ["N", 0.5, 0.3333, 0.1289], ["N", 0.6667, 0.6667, 0.1289], ["N", 0.8333, 1.0, 0.1289], ["N", 0.6667, 0.1667, 0.1289], ["N", 0.8333, 0.5, 0.1289], ["N", 0.0, 0.8333, 0.1289], ["N", 1.0, 0.3333, 0.1289], ["Ga", 0.1667, 0.6667, 0.1721], ["Ga", 0.3333, 1.0, 0.1721], ["Ga", 0.1667, 0.1667, 0.1721], ["Ga", 0.3333, 0.5, 0.1721], ["Ga", 0.5, 0.8333, 0.1721], ["Ga", 0.5, 0.3333, 0.1721], ["Ga", 0.6667, 0.6667, 0.1721], ["Ga", 0.8333, 1.0, 0.1721], ["Ga", 0.6667, 0.1667, 0.1721], ["Ga", 0.8333, 0.5, 0.1721], ["Ga", 0.0, 0.8333, 0.1721], ["Ga", 1.0, 0.3333, 0.1721], ["N", 0.0, 0.5, 0.1862], ["N", 0.1667, 0.8333, 0.1862], ["N", 0.0, 0.0, 0.1862], ["N", 0.1667, 0.3333, 0.1862], ["N", 0.3333, 0.6667, 0.1862], ["N", 0.3333, 0.1667, 0.1862], ["N", 0.5, 0.5, 0.1862], ["N", 0.6667, 0.8333, 0.1862], ["N", 0.5, 0.0, 0.1862], ["N", 0.6667, 0.3333, 0.1862], ["N", 0.8333, 0.6667, 0.1862], ["N", 0.8333, 0.1667, 0.1862], ["Ga", 0.0, 0.5, 0.2294], ["Ga", 0.1667, 0.8333, 0.2294], ["Ga", 0.0, 0.0, 0.2294], ["Ga", 0.1667, 0.3333, 0.2294], ["Ga", 0.3333, 0.6667, 0.2294], ["Ga", 0.3333, 0.1667, 0.2294], ["Ga", 0.5, 0.5, 0.2294], ["Ga", 0.6667, 0.8333, 0.2294], ["Ga", 0.5, 0.0, 0.2294], ["Ga", 0.6667, 0.3333, 0.2294], ["Ga", 0.8333, 0.6667, 0.2294], ["Ga", 0.8333, 0.1667, 0.2294], ["N", 0.1667, 0.6667, 0.2436], ["N", 0.3333, 1.0, 0.2436], ["N", 0.1667, 0.1667, 0.2436], ["N", 0.3333, 0.5, 0.2436], ["N", 0.5, 0.8333, 0.2436], ["N", 0.5, 0.3333, 0.2436], ["N", 0.6667, 0.6667, 0.2436], ["N", 0.8333, 1.0, 0.2436], ["N", 0.6667, 0.1667, 0.2436], ["N", 0.8333, 0.5, 0.2436], ["N", 0.0, 0.8333, 0.2436], ["N", 1.0, 0.3333, 0.2436], ["H", 0.3333, 1.0, 0.2661], ["H", 0.1667, 0.1667, 0.2661], ["H", 0.3333, 0.5, 0.2661], ["H", 0.5, 0.8333, 0.2661], ["H", 0.6667, 0.6667, 0.2661], ["H", 0.6667, 0.1667, 0.2661], ["H", 0.8333, 0.5, 0.2661], ["H", 0.0, 0.8333, 0.2661], ["H", 1.0, 0.3333, 0.2661], ["O", 0.3856, 0.7542, 0.7488], ["O", 0.6134, 0.1569, 0.6997], ["O", 0.163, 0.355, 0.7661], ["O", 0.5326, 0.043, 0.9014], ["Al", 0.3868, 0.1232, 0.7799], ["Al", 0.4018, 0.649, 0.8881], ["Al", 0.1345, 0.9619, 0.8731], ["O", 0.2829, 0.9393, 0.7661], ["B", 0.6775, 0.9119, 0.7951], ["Al", 0.2994, 0.8356, 0.6777], ["Al", 0.6479, 0.353, 0.9025], ["O", 0.6498, 0.9157, 0.7073], ["Al", 0.1469, 0.5128, 0.6779], ["Al", 0.3921, 0.8957, 0.8876], ["Al", 0.7231, 0.4849, 0.793], ["O", 0.1597, 0.0072, 0.9092], ["O", 0.8007, 0.8013, 0.9187], ["Al", 0.6818, 0.1634, 0.8782], ["O", 0.675, 0.0409, 0.8503], ["O", 0.5842, 0.6598, 0.7271], ["Al", 0.0289, 0.2991, 0.7392], ["O", 0.0844, 0.6846, 0.7621], ["O", 0.4722, 0.9378, 0.6597], ["Al", 0.3269, 0.3676, 0.7726], ["Al", 0.7472, 0.6408, 0.7241], ["Al", 0.3605, 0.4223, 0.838], ["B", 0.6825, 0.8022, 0.9266], ["O", 0.0289, 0.6943, 0.9113], ["O", 0.498, 0.3486, 0.9194], ["O", 0.4146, 0.1033, 0.819], ["B", 0.49, 0.5217, 0.7179], ["O", 0.0292, 0.4302, 0.9049], ["O", 0.0027, 0.5757, 0.8538], ["Al", 0.4495, 0.4842, 0.9242], ["O", 0.2975, 0.4863, 0.912], ["O", 0.1737, 0.7359, 0.7084], ["B", 0.4812, 0.3122, 0.9515], ["O", 0.7293, 0.252, 0.9153], ["O", 0.5176, 0.9663, 0.9594], ["O", 0.4796, 0.8275, 0.8651], ["Al", 0.7817, 0.908, 0.6801], ["Al", 0.8602, 0.5277, 0.6739], ["O", 0.9632, 0.0942, 0.8408], ["O", 0.3653, 0.577, 0.8522], ["Al", 0.0082, 0.7716, 0.7832], ["Al", 0.6248, 0.024, 0.6826], ["O", 0.8474, 0.823, 0.707], ["Al", 0.9886, 0.1686, 0.944], ["O", 0.779, 0.0748, 0.6618], ["O", 0.983, 0.1287, 0.7287], ["O", 0.9511, 0.3055, 0.8065], ["O", 0.5989, 0.4856, 0.7035], ["O", 0.6518, 0.9124, 0.9197], ["Al", 0.3839, 0.6654, 0.8167], ["O", 0.3418, 0.1771, 0.9599], ["O", 0.571, 0.4078, 0.8128], ["O", 0.3648, 0.8243, 0.8104], ["O", 0.9616, 0.9675, 0.6611], ["O", 0.3738, 0.9828, 0.7065], ["Al", 0.222, 0.897, 0.7292], ["Al", 0.9796, 0.9694, 0.7324], ["Al", 0.6594, 0.0775, 0.9335], ["O", 0.3737, 0.5002, 0.6993], ["B", 0.4805, 0.1221, 0.7053], ["O", 0.5977, 0.3073, 0.962], ["O", 0.4466, 0.1856, 0.6521], ["O", 0.4619, 0.4359, 0.9617], ["O", 0.7862, 0.3706, 0.7969], ["O", 0.2805, 0.6714, 0.6618], ["O", 0.8668, 0.6484, 0.8063], ["O", 0.1163, 0.8322, 0.8157], ["O", 0.5464, 0.6617, 0.9108], ["Al", 0.2693, 0.7488, 0.7756], ["O", 0.8786, 0.6625, 0.9614], ["O", 0.062, 0.5504, 0.9592], ["Al", 0.5573, 0.3569, 0.7389], ["O", 0.1732, 0.0955, 0.8483], ["O", 0.4353, 0.4213, 0.742], ["O", 0.125, 0.3343, 0.9589], ["O", 0.4217, 0.3452, 0.8609], ["O", 0.176, 0.3052, 0.8304], ["Al", 0.8507, 0.1505, 0.8301], ["B", 0.1019, 0.159, 0.8398], ["Al", 0.5021, 0.2752, 0.8389], ["O", 0.454, 0.2321, 0.7083], ["Al", 0.8772, 0.7166, 0.9018], ["O", 0.6228, 0.7698, 0.959], ["O", 0.2098, 0.5846, 0.7997], ["O", 0.2866, 0.2016, 0.781], ["Al", 0.9763, 0.7003, 0.8382], ["O", 0.8223, 0.1371, 0.9584], ["O", 0.1084, 0.9456, 0.7121], ["Al", 0.1771, 0.4973, 0.9386], ["O", 0.7662, 0.0459, 0.799], ["O", 0.5929, 0.8267, 0.8216], ["O", 0.2064, 0.3987, 0.6615], ["B", 0.961, 0.2916, 0.893], ["O", 0.9637, 0.8033, 0.8676], ["O", 0.3837, 0.5004, 0.8018], ["Al", 0.1826, 0.0278, 0.9454], ["O", 0.9277, 0.367, 0.7568], ["Al", 0.0341, 0.58, 0.7291], ["Al", 0.5258, 0.3365, 0.6751], ["B", 0.3413, 0.4412, 0.6727], ["O", 0.6973, 0.4009, 0.6595], ["O", 0.0827, 0.4554, 0.7138], ["O", 0.9777, 0.193, 0.9067], ["B", 0.8808, 0.3464, 0.7856], ["O", 0.8926, 0.6882, 0.659], ["O", 0.5386, 0.2225, 0.7608], ["O", 0.039, 0.0496, 0.9599], ["O", 0.4331, 0.419, 0.6562], ["O", 0.9907, 0.4901, 0.6603], ["Al", 0.2968, 0.924, 0.8261], ["O", 0.6584, 0.7809, 0.6573], ["O", 0.8726, 0.2599, 0.8684], ["B", 0.5859, 0.901, 0.8456], ["O", 0.7886, 0.5249, 0.8967], ["O", 0.6154, 0.2704, 0.8665], ["O", 0.8842, 0.5756, 0.7116], ["Al", 0.5551, 0.7988, 0.738], ["O", 0.1705, 0.8652, 0.6589], ["O", 0.334, 0.6432, 0.9607], ["O", 0.6483, 0.8388, 0.7706], ["O", 0.2716, 0.9131, 0.8654], ["O", 0.1659, 0.8676, 0.9618], ["O", 0.7064, 0.5196, 0.755], ["Al", 0.962, 0.5359, 0.8897], ["Al", 0.0389, 0.6943, 0.9491], ["Al", 0.016, 0.8556, 0.6781], ["O", 0.3492, 0.7523, 0.9113], ["Al", 0.4776, 0.7967, 0.9427], ["Al", 0.135, 0.4019, 0.8019], ["O", 0.9543, 0.861, 0.7619]]}, "structure_after_r2scan": {"lattice_angstrom": [[9.567, 5.524, 0.0], [-9.567, 5.524, 0.0], [0.0, 0.0, 45.281]], "sites_fractional": [["Ga", 0.9973, 0.498, 0.6181], ["Ga", 0.1636, 0.8366, 0.6183], ["Ga", 0.9957, 0.9993, 0.6206], ["Ga", 0.171, 0.3381, 0.6197], ["Ga", 0.3317, 0.6739, 0.6204], ["Ga", 0.346, 0.1684, 0.6197], ["Ga", 0.4971, 0.4972, 0.6164], ["Ga", 0.6637, 0.8262, 0.6196], ["Ga", 0.4953, 0.998, 0.6206], ["Ga", 0.6612, 0.3328, 0.6203], ["Ga", 0.8368, 0.6707, 0.6194], ["Ga", 0.8247, 0.1519, 0.6227], ["N", 0.1631, 0.6671, 0.6052], ["N", 0.3326, 0.9973, 0.6043], ["N", 0.1712, 0.1688, 0.6087], ["N", 0.3328, 0.5067, 0.6054], ["N", 0.4994, 0.8324, 0.6054], ["N", 0.503, 0.3376, 0.6026], ["N", 0.6669, 0.6607, 0.6048], ["N", 0.8314, 0.9964, 0.6049], ["N", 0.666, 0.1662, 0.6077], ["N", 0.8333, 0.5003, 0.6052], ["N", 0.9995, 0.8376, 0.6045], ["N", 0.9963, 0.3258, 0.6079], ["Ga", 0.1666, 0.6672, 0.5622], ["Ga", 0.3338, 0.9997, 0.562], ["Ga", 0.1675, 0.1664, 0.5635], ["Ga", 0.3334, 0.5018, 0.5621], ["Ga", 0.4999, 0.8332, 0.5626], ["Ga", 0.501, 0.3338, 0.5611], ["Ga", 0.6673, 0.6661, 0.562], ["Ga", 0.8331, 0.9996, 0.5625], ["Ga", 0.6666, 0.1666, 0.5635], ["Ga", 0.8328, 0.5002, 0.5624], ["Ga", 0.9999, 0.834, 0.562], ["Ga", 0.9986, 0.3312, 0.5632], ["N", 0.0, 0.5, 0.5481], ["N", 0.1667, 0.8333, 0.5481], ["N", 0.0, 0.0, 0.5481], ["N", 0.1667, 0.3333, 0.5481], ["N", 0.3333, 0.6667, 0.5481], ["N", 0.3333, 0.1667, 0.5481], ["N", 0.5, 0.5, 0.5481], ["N", 0.6667, 0.8333, 0.5481], ["N", 0.5, 0.0, 0.5481], ["N", 0.6667, 0.3333, 0.5481], ["N", 0.8333, 0.6667, 0.5481], ["N", 0.8333, 0.1667, 0.5481], ["Ga", 0.0, 0.5, 0.5049], ["Ga", 0.1667, 0.8333, 0.5049], ["Ga", 0.0, 0.0, 0.5049], ["Ga", 0.1667, 0.3333, 0.5049], ["Ga", 0.3333, 0.6667, 0.5049], ["Ga", 0.3333, 0.1667, 0.5049], ["Ga", 0.5, 0.5, 0.5049], ["Ga", 0.6667, 0.8333, 0.5049], ["Ga", 0.5, 0.0, 0.5049], ["Ga", 0.6667, 0.3333, 0.5049], ["Ga", 0.8333, 0.6667, 0.5049], ["Ga", 0.8333, 0.1667, 0.5049], ["N", 0.1667, 0.6667, 0.4908], ["N", 0.3333, 1.0, 0.4908], ["N", 0.1667, 0.1667, 0.4908], ["N", 0.3333, 0.5, 0.4908], ["N", 0.5, 0.8333, 0.4908], ["N", 0.5, 0.3333, 0.4908], ["N", 0.6667, 0.6667, 0.4908], ["N", 0.8333, 1.0, 0.4908], ["N", 0.6667, 0.1667, 0.4908], ["N", 0.8333, 0.5, 0.4908], ["N", 0.0, 0.8333, 0.4908], ["N", 1.0, 0.3333, 0.4908], ["Ga", 0.1667, 0.6667, 0.4476], ["Ga", 0.3333, 1.0, 0.4476], ["Ga", 0.1667, 0.1667, 0.4476], ["Ga", 0.3333, 0.5, 0.4476], ["Ga", 0.5, 0.8333, 0.4476], ["Ga", 0.5, 0.3333, 0.4476], ["Ga", 0.6667, 0.6667, 0.4476], ["Ga", 0.8333, 1.0, 0.4476], ["Ga", 0.6667, 0.1667, 0.4476], ["Ga", 0.8333, 0.5, 0.4476], ["Ga", 0.0, 0.8333, 0.4476], ["Ga", 1.0, 0.3333, 0.4476], ["N", 0.0, 0.5, 0.4334], ["N", 0.1667, 0.8333, 0.4334], ["N", 0.0, 0.0, 0.4334], ["N", 0.1667, 0.3333, 0.4334], ["N", 0.3333, 0.6667, 0.4334], ["N", 0.3333, 0.1667, 0.4334], ["N", 0.5, 0.5, 0.4334], ["N", 0.6667, 0.8333, 0.4334], ["N", 0.5, 0.0, 0.4334], ["N", 0.6667, 0.3333, 0.4334], ["N", 0.8333, 0.6667, 0.4334], ["N", 0.8333, 0.1667, 0.4334], ["Ga", 0.0, 0.5, 0.3902], ["Ga", 0.1667, 0.8333, 0.3902], ["Ga", 0.0, 0.0, 0.3902], ["Ga", 0.1667, 0.3333, 0.3902], ["Ga", 0.3333, 0.6667, 0.3902], ["Ga", 0.3333, 0.1667, 0.3902], ["Ga", 0.5, 0.5, 0.3902], ["Ga", 0.6667, 0.8333, 0.3902], ["Ga", 0.5, 0.0, 0.3902], ["Ga", 0.6667, 0.3333, 0.3902], ["Ga", 0.8333, 0.6667, 0.3902], ["Ga", 0.8333, 0.1667, 0.3902], ["N", 0.1667, 0.6667, 0.3761], ["N", 0.3333, 1.0, 0.3761], ["N", 0.1667, 0.1667, 0.3761], ["N", 0.3333, 0.5, 0.3761], ["N", 0.5, 0.8333, 0.3761], ["N", 0.5, 0.3333, 0.3761], ["N", 0.6667, 0.6667, 0.3761], ["N", 0.8333, 1.0, 0.3761], ["N", 0.6667, 0.1667, 0.3761], ["N", 0.8333, 0.5, 0.3761], ["N", 0.0, 0.8333, 0.3761], ["N", 1.0, 0.3333, 0.3761], ["H", 0.3333, 1.0, 0.3535], ["H", 0.1667, 0.1667, 0.3535], ["H", 0.3333, 0.5, 0.3535], ["H", 0.5, 0.8333, 0.3535], ["H", 0.6667, 0.6667, 0.3535], ["H", 0.6667, 0.1667, 0.3535], ["H", 0.8333, 0.5, 0.3535], ["H", 0.0, 0.8333, 0.3535], ["H", 1.0, 0.3333, 0.3535], ["Ga", 0.0037, 0.5028, 0.9991], ["Ga", 0.1701, 0.8424, 0.0028], ["Ga", 0.0014, 0.0034, 0.0004], ["Ga", 0.1653, 0.3348, 0.9995], ["Ga", 0.3311, 0.6652, 0.0011], ["Ga", 0.3384, 0.1727, 0.0019], ["Ga", 0.4976, 0.4981, 0.0006], ["Ga", 0.6646, 0.8255, 0.9981], ["Ga", 0.5024, 0.998, 0.9996], ["Ga", 0.6613, 0.3337, 1.0], ["Ga", 0.8366, 0.6658, 0.9992], ["Ga", 0.8291, 0.164, 0.9994], ["N", 0.1674, 0.6717, 0.0148], ["N", 0.3401, 0.0054, 0.0144], ["N", 0.1687, 0.1705, 0.0144], ["N", 0.3309, 0.4985, 0.0143], ["N", 0.501, 0.8309, 0.0142], ["N", 0.4995, 0.336, 0.0163], ["N", 0.668, 0.6626, 0.0135], ["N", 0.8304, 0.9963, 0.013], ["N", 0.6658, 0.167, 0.0133], ["N", 0.8339, 0.496, 0.0135], ["N", 0.0001, 0.838, 0.015], ["N", 0.997, 0.3326, 0.0135], ["Ga", 0.1666, 0.6669, 0.0576], ["Ga", 0.335, 0.001, 0.0577], ["Ga", 0.167, 0.1676, 0.0574], ["Ga", 0.333, 0.4993, 0.0574], ["Ga", 0.5005, 0.833, 0.0571], ["Ga", 0.5003, 0.334, 0.0583], ["Ga", 0.6672, 0.6662, 0.0568], ["Ga", 0.8325, 0.9989, 0.0567], ["Ga", 0.6667, 0.167, 0.0568], ["Ga", 0.8335, 0.4993, 0.0567], ["Ga", 0.9992, 0.8338, 0.0576], ["Ga", 0.9993, 0.3334, 0.0569], ["N", 0.0, 0.5, 0.0715], ["N", 0.1667, 0.8333, 0.0715], ["N", 0.0, 0.0, 0.0715], ["N", 0.1667, 0.3333, 0.0715], ["N", 0.3333, 0.6667, 0.0715], ["N", 0.3333, 0.1667, 0.0715], ["N", 0.5, 0.5, 0.0715], ["N", 0.6667, 0.8333, 0.0715], ["N", 0.5, 0.0, 0.0715], ["N", 0.6667, 0.3333, 0.0715], ["N", 0.8333, 0.6667, 0.0715], ["N", 0.8333, 0.1667, 0.0715], ["Ga", 0.0, 0.5, 0.1147], ["Ga", 0.1667, 0.8333, 0.1147], ["Ga", 0.0, 0.0, 0.1147], ["Ga", 0.1667, 0.3333, 0.1147], ["Ga", 0.3333, 0.6667, 0.1147], ["Ga", 0.3333, 0.1667, 0.1147], ["Ga", 0.5, 0.5, 0.1147], ["Ga", 0.6667, 0.8333, 0.1147], ["Ga", 0.5, 0.0, 0.1147], ["Ga", 0.6667, 0.3333, 0.1147], ["Ga", 0.8333, 0.6667, 0.1147], ["Ga", 0.8333, 0.1667, 0.1147], ["N", 0.1667, 0.6667, 0.1289], ["N", 0.3333, 1.0, 0.1289], ["N", 0.1667, 0.1667, 0.1289], ["N", 0.3333, 0.5, 0.1289], ["N", 0.5, 0.8333, 0.1289], ["N", 0.5, 0.3333, 0.1289], ["N", 0.6667, 0.6667, 0.1289], ["N", 0.8333, 1.0, 0.1289], ["N", 0.6667, 0.1667, 0.1289], ["N", 0.8333, 0.5, 0.1289], ["N", 0.0, 0.8333, 0.1289], ["N", 1.0, 0.3333, 0.1289], ["Ga", 0.1667, 0.6667, 0.1721], ["Ga", 0.3333, 1.0, 0.1721], ["Ga", 0.1667, 0.1667, 0.1721], ["Ga", 0.3333, 0.5, 0.1721], ["Ga", 0.5, 0.8333, 0.1721], ["Ga", 0.5, 0.3333, 0.1721], ["Ga", 0.6667, 0.6667, 0.1721], ["Ga", 0.8333, 1.0, 0.1721], ["Ga", 0.6667, 0.1667, 0.1721], ["Ga", 0.8333, 0.5, 0.1721], ["Ga", 0.0, 0.8333, 0.1721], ["Ga", 1.0, 0.3333, 0.1721], ["N", 0.0, 0.5, 0.1862], ["N", 0.1667, 0.8333, 0.1862], ["N", 0.0, 0.0, 0.1862], ["N", 0.1667, 0.3333, 0.1862], ["N", 0.3333, 0.6667, 0.1862], ["N", 0.3333, 0.1667, 0.1862], ["N", 0.5, 0.5, 0.1862], ["N", 0.6667, 0.8333, 0.1862], ["N", 0.5, 0.0, 0.1862], ["N", 0.6667, 0.3333, 0.1862], ["N", 0.8333, 0.6667, 0.1862], ["N", 0.8333, 0.1667, 0.1862], ["Ga", 0.0, 0.5, 0.2294], ["Ga", 0.1667, 0.8333, 0.2294], ["Ga", 0.0, 0.0, 0.2294], ["Ga", 0.1667, 0.3333, 0.2294], ["Ga", 0.3333, 0.6667, 0.2294], ["Ga", 0.3333, 0.1667, 0.2294], ["Ga", 0.5, 0.5, 0.2294], ["Ga", 0.6667, 0.8333, 0.2294], ["Ga", 0.5, 0.0, 0.2294], ["Ga", 0.6667, 0.3333, 0.2294], ["Ga", 0.8333, 0.6667, 0.2294], ["Ga", 0.8333, 0.1667, 0.2294], ["N", 0.1667, 0.6667, 0.2436], ["N", 0.3333, 1.0, 0.2436], ["N", 0.1667, 0.1667, 0.2436], ["N", 0.3333, 0.5, 0.2436], ["N", 0.5, 0.8333, 0.2436], ["N", 0.5, 0.3333, 0.2436], ["N", 0.6667, 0.6667, 0.2436], ["N", 0.8333, 1.0, 0.2436], ["N", 0.6667, 0.1667, 0.2436], ["N", 0.8333, 0.5, 0.2436], ["N", 0.0, 0.8333, 0.2436], ["N", 1.0, 0.3333, 0.2436], ["H", 0.3333, 1.0, 0.2661], ["H", 0.1667, 0.1667, 0.2661], ["H", 0.3333, 0.5, 0.2661], ["H", 0.5, 0.8333, 0.2661], ["H", 0.6667, 0.6667, 0.2661], ["H", 0.6667, 0.1667, 0.2661], ["H", 0.8333, 0.5, 0.2661], ["H", 0.0, 0.8333, 0.2661], ["H", 1.0, 0.3333, 0.2661], ["O", 0.3956, 0.7655, 0.7493], ["O", 0.6158, 0.1602, 0.7004], ["O", 0.1727, 0.3661, 0.7663], ["O", 0.5404, 0.0524, 0.9012], ["Al", 0.3992, 0.1348, 0.7799], ["Al", 0.409, 0.6577, 0.8878], ["Al", 0.1413, 0.973, 0.873], ["O", 0.2946, 0.9513, 0.7662], ["B", 0.688, 0.9255, 0.7947], ["Al", 0.3031, 0.8403, 0.6781], ["Al", 0.6556, 0.3603, 0.9031], ["O", 0.6577, 0.923, 0.7073], ["Al", 0.1519, 0.5213, 0.6778], ["Al", 0.3997, 0.9056, 0.8875], ["Al", 0.7307, 0.5009, 0.7931], ["O", 0.1633, 0.0158, 0.9091], ["O", 0.8044, 0.8073, 0.9184], ["Al", 0.6909, 0.1735, 0.8781], ["O", 0.6843, 0.0537, 0.8499], ["O", 0.5892, 0.6683, 0.7266], ["Al", 0.0424, 0.3124, 0.739], ["O", 0.0952, 0.7041, 0.7613], ["O", 0.4762, 0.9432, 0.6602], ["Al", 0.3363, 0.379, 0.7728], ["Al", 0.751, 0.648, 0.7237], ["Al", 0.3761, 0.4367, 0.8372], ["B", 0.6812, 0.8018, 0.9251], ["O", 0.0341, 0.7022, 0.9112], ["O", 0.5026, 0.3523, 0.9192], ["O", 0.4259, 0.1159, 0.8193], ["B", 0.4948, 0.5299, 0.7177], ["O", 0.0378, 0.4404, 0.9046], ["O", 0.011, 0.5868, 0.8536], ["Al", 0.4539, 0.4878, 0.9233], ["O", 0.3041, 0.4955, 0.9119], ["O", 0.1783, 0.7374, 0.7084], ["B", 0.4841, 0.316, 0.9513], ["O", 0.7379, 0.2592, 0.9154], ["O", 0.5206, 0.9727, 0.9594], ["O", 0.4878, 0.8404, 0.8645], ["Al", 0.7861, 0.9126, 0.6803], ["Al", 0.8643, 0.5318, 0.6745], ["O", 0.9744, 0.1108, 0.8398], ["O", 0.378, 0.5898, 0.8517], ["Al", 0.0181, 0.7884, 0.7836], ["Al", 0.6295, 0.0297, 0.6829], ["O", 0.8534, 0.8295, 0.7076], ["Al", 0.9919, 0.1737, 0.9437], ["O", 0.7819, 0.079, 0.6616], ["O", 0.9935, 0.1414, 0.7284], ["O", 0.962, 0.3222, 0.806], ["O", 0.604, 0.4925, 0.7033], ["O", 0.6519, 0.9143, 0.9196], ["Al", 0.3949, 0.6792, 0.8163], ["O", 0.345, 0.1805, 0.9597], ["O", 0.5795, 0.4202, 0.8134], ["O", 0.374, 0.8374, 0.8106], ["O", 0.9647, 0.9701, 0.6612], ["O", 0.3751, 0.9872, 0.7069], ["Al", 0.2233, 0.8965, 0.73], ["Al", 0.9881, 0.981, 0.7325], ["Al", 0.6634, 0.0816, 0.9333], ["O", 0.3786, 0.508, 0.699], ["B", 0.4829, 0.1262, 0.706], ["O", 0.6018, 0.3126, 0.9617], ["O", 0.452, 0.1913, 0.652], ["O", 0.4639, 0.4394, 0.9611], ["O", 0.7995, 0.3914, 0.7961], ["O", 0.2853, 0.6776, 0.6613], ["O", 0.8759, 0.6638, 0.8063], ["O", 0.1261, 0.8435, 0.8161], ["O", 0.5546, 0.6665, 0.9098], ["Al", 0.2803, 0.764, 0.7759], ["O", 0.8787, 0.6652, 0.9611], ["O", 0.0609, 0.5521, 0.959], ["Al", 0.5633, 0.366, 0.7389], ["O", 0.1821, 0.1077, 0.8483], ["O", 0.4408, 0.4295, 0.7417], ["O", 0.1281, 0.339, 0.9586], ["O", 0.4311, 0.3577, 0.8613], ["O", 0.1898, 0.3193, 0.8297], ["Al", 0.8601, 0.1649, 0.8295], ["B", 0.1132, 0.1734, 0.8394], ["Al", 0.5113, 0.2866, 0.8395], ["O", 0.4581, 0.2379, 0.7084], ["Al", 0.8827, 0.7247, 0.9016], ["O", 0.6184, 0.7695, 0.9589], ["O", 0.2203, 0.5984, 0.7992], ["O", 0.3013, 0.2154, 0.7813], ["Al", 0.9848, 0.7117, 0.8382], ["O", 0.8248, 0.1395, 0.9581], ["O", 0.1128, 0.9493, 0.7124], ["Al", 0.1798, 0.5022, 0.9383], ["O", 0.7742, 0.0606, 0.7984], ["O", 0.6021, 0.8404, 0.8209], ["O", 0.2102, 0.4055, 0.6613], ["B", 0.9688, 0.3016, 0.8929], ["O", 0.9704, 0.8137, 0.8675], ["O", 0.3955, 0.5153, 0.8011], ["Al", 0.1848, 0.0321, 0.9453], ["O", 0.9504, 0.3984, 0.7568], ["Al", 0.0358, 0.5789, 0.7308], ["Al", 0.5294, 0.3412, 0.6753], ["B", 0.3444, 0.4468, 0.6726], ["O", 0.7012, 0.4056, 0.6597], ["O", 0.0903, 0.4603, 0.7133], ["O", 0.9833, 0.2017, 0.9066], ["B", 0.8971, 0.3705, 0.7856], ["O", 0.8957, 0.6916, 0.6594], ["O", 0.55, 0.2335, 0.7605], ["O", 0.0413, 0.054, 0.9597], ["O", 0.4358, 0.4227, 0.6563], ["O", 0.9943, 0.4951, 0.6603], ["Al", 0.3065, 0.937, 0.8264], ["O", 0.6645, 0.7847, 0.6575], ["O", 0.8818, 0.2723, 0.8682], ["B", 0.5947, 0.914, 0.8451], ["O", 0.7952, 0.5322, 0.8965], ["O", 0.6247, 0.2809, 0.8667], ["O", 0.8887, 0.579, 0.7122], ["Al", 0.5638, 0.8087, 0.7382], ["O", 0.1736, 0.8687, 0.659], ["O", 0.3321, 0.6506, 0.9604], ["O", 0.6615, 0.8514, 0.7702], ["O", 0.2791, 0.9245, 0.8655], ["O", 0.1657, 0.871, 0.9617], ["O", 0.7109, 0.5316, 0.7552], ["Al", 0.9687, 0.5446, 0.8894], ["Al", 0.0392, 0.697, 0.949], ["Al", 0.02, 0.8594, 0.6785], ["O", 0.3575, 0.7613, 0.9108], ["Al", 0.4792, 0.8031, 0.9431], ["Al", 0.1466, 0.4161, 0.8019], ["O", 0.9689, 0.8841, 0.7635]]}, "definitions": "The barrier for holes is the channel's valence edge less the insulator's, and that for electrons is the insulator's conduction edge less the channel's. By our own rule, the glass's valence edge passes over one filled level for every 20 anions, which in oxides usually puts it 0.2 to 0.7 eV under the highest, and with nitrogen can put it further. Its conduction edge passes over up to as many empty levels that are spread over fewer than ten atoms.", "run_times": ["r²SCAN and HSE06 on the channel's crystal (4 atoms): 11 s on 16 vCPUs (Intel Xeon).", "melt, quench and vibrations of the glass with PET-MAD, 6 runs (125 atoms): 2,218 to 2,417 s each on 4 vCPUs (AMD EPYC).", "r²SCAN relaxation of the glass in the DFT code, 6 runs (125 atoms): 104 to 280 s each on 16 vCPUs (AMD EPYC).", "levels of the glass in the DFT code, once with HSE06 and twice with dielectric-dependent PBE0, 6 runs (125 atoms): 142 to 406 s each on 16 vCPUs (AMD EPYC, Intel Xeon).", "melt and quench of the insulator on the channel with PET-MAD, 10 runs (302 atoms): 842 to 2,410 s each on 16 vCPUs (AMD EPYC, Intel Xeon).", "r²SCAN relaxation of the stack in the DFT code, 10 runs (392 atoms): 344 to 1,268 s each on 16 vCPUs (AMD EPYC, Intel Xeon)."]}